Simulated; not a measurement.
{"formula": "LaAuAl", "space_group": "Pnma", "property": "vacancy", "of": {"defect": "La vacancy", "charge": 0}, "method": {"name": "r²SCAN supercell, relaxed in a fixed cell", "program": "dft", "known_error": "In 25 pure metals the vacancy's energy was 0.3 eV from the measured one on average and up to 1.1 eV off; no alloy or metallic compound was checked, and of magnetic compounds only two oxides, whose O vacancies were 0.3 and 0.9 eV too high."}, "notes": ["It is in a supercell of 48 atoms that repeats every 10.9 Å.", "Its cell was run without spin, so no moment was looked for.", "In the compound the chemical potential of La is at most its element's, and wherever it is lower, the vacancy costs less by as much.", "The values leave out spin–orbit coupling.", "The remaining notes are on the crystal's structure and ground state.", "A real form can lie above another if it is made at high pressure or temperature. DFT can also misrank two forms, as r²SCAN puts rutile above anatase, and hcp Co above bcc."], "caution": "Some of these results are doubtful; see the notes after them.", "values": {"formation_energy_with_its_atom_put_in_its_element_eV": 2.49, "the_same_with_no_atom_moved_eV": 3.08, "element_as": "double hcp La (space group P6_3/mmc)", "change_of_net_moment_muB": null}, "structure": {"cell": {"a": 7.731, "b": 4.67, "c": 7.696}, "sites": [["La", "4c", 0.0134, 0.25, 0.1903], ["Au", "4c", 0.3065, 0.25, 0.9081], ["Al", "4c", 0.1706, 0.25, 0.5832]], "relaxed_in": "r²SCAN", "starting_structure": "a calculated one from the Materials Project"}, "ground_state": {"method": "r²SCAN", "program": "dft", "energy_above_hull_meV_per_atom": 23, "magnetic_order": "none"}, "notes_on_the_results": {"notes": ["Relaxing moves the nearest atoms: 6 Au by between 0.03 Å inwards and 0.10 Å outwards; 6 Al by between 0.77 Å inwards and 0.17 Å outwards; 2 La by 0.26 Å inwards. The distances that shorten by 0.4 Å or more, to under 3.6 Å, are 2 Al–Al from 3.75 to 3.08 Å.", "One La lies 7.7 Å away, about as far as the supercell reaches, yet its bond to one Al, which is 5.5 Å from the defect, goes from 3.38 to 3.27 Å. So the distortion may be that of the defect and its copies together, and a lone one's may differ. A learned potential (PET-OMat) gave DFT its first guess, and found no other low minimum by pushing the atoms around this vacancy. From the undistorted crystal, DFT reached the same energy.", "The remaining notes are on the crystal's structure and ground state.", "The crystal lies 23 meV per atom above another structure of this formula, one from OQMD in space group Imm2."]}, "run_times": {"this_property": ["The learned potential PET-OMat, relaxations of a supercell with a vacancy (47 atoms, 1 defect position): 38 s on 16 vCPUs (AMD EPYC).", "r²SCAN relaxation in a fixed cell, 3 runs (16 k-points): from 45 s (48 atoms, 5 steps) to 64 s (47 atoms, 8 steps) on 16 vCPUs (AMD EPYC), summing to 2.6 min.", "r²SCAN single point, 3 runs: from 12 s (12 atoms, 512 k-points) to 2.1 min (47 atoms, 128 k-points) on 16 vCPUs (AMD EPYC), summing to 2.6 min.", "r²SCAN single point (12 atoms, 64 k-points): 11 s on 4 vCPUs (AMD EPYC).", "Together these used 94 vCPU-minutes.", "Its runs, timed or not, include those on the perfect crystal, but not any shared ones behind its element's energy."]}}